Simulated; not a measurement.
{"formula": "Na2BaSr2Sn2", "space_group": "R-3m", "property": "refractive index and optical absorption", "method": {"name": "r²SCAN by independent particles, moved to HSE06's gap, without excitons, local fields, phonons or spin–orbit coupling", "program": "dft", "known_error": "In our tests on 54 crystals with direct gaps over 1.2 eV, it missed the refractive index measured below the gap by 3% on average, while Abbe numbers were about a quarter too high, and absorption near the edge was often only half the measured."}, "notes": ["Coordinates of k are in the reciprocal axes of the conventional cell.", "The remaining notes are on the crystal's structure and ground state.", "With spin–orbit coupling a gap in r²SCAN is usually too narrow, so it needn't be nearer the real one than the gap without."], "caution": "Some of these results are doubtful; see the notes after them.", "structure": {"cell": {"a": 5.49, "c": 29.542}, "sites": [["Na", "6c", 0, 0, 0.401], ["Ba", "3a", 0, 0, 0], ["Sr", "6c", 0, 0, 0.1303], ["Sn", "6c", 0, 0, 0.2515]], "relaxed_in": "r²SCAN", "starting_structure": "a calculated one from the Alexandria database"}, "values": {"refractive_index_at_long_wavelengths": 3.64, "electronic_permittivity": 13.2, "refractive_index_at_589_nm": 3.41, "refractive_index_at_589_nm_by_polarisation": {"across c": 3.05, "along c": 4.12}, "birefringence_at_long_wavelengths": 0.085, "birefringence_at_589_nm": 1.067, "abbe_number": null, "onset_of_direct_absorption_at_1_per_μm_eV": 1.04, "onset_above_band_gap_eV": 0.41, "onset_of_direct_absorption_at_10_per_μm_eV": 1.16, "direct_absorption_at_589_nm_per_μm": 41, "efficiency_of_an_ideal_solar_cell_0.5_μm_thick_by_direct_absorption_percent": 15.2}, "ground_state": {"method": "r²SCAN", "program": "dft", "energy_above_hull_meV_per_atom": 44, "magnetic_order": "none"}, "notes_on_the_results": {"notes": ["Every transition is moved up by 0.15 eV, which makes the least direct gap 0.94 eV, as in HSE06. The band gap in HSE06 is 0.63 eV, and without phonons nothing is absorbed between the two.", "The transition across r²SCAN's least direct gap, at the zone-boundary point k = (0, 0.5, 1), is forbidden or nearly so: its Kane energy 2|p|²/m is under 0.01 eV. The first transition at that point whose mean Kane energy is 1 eV or more lies 0.16 eV higher.", "The polarisations' onsets lie close together: their spread, from where one reaches 1 per μm to where all do, is 0.02 eV.", "Up to 8 eV, the mean ε₂, smoothed by 0.1 eV, has peaks of 16 at 1.8 eV and 16 at 2.6 eV.", "Light of 589 nm lies above the direct gap, so the index there is the real part of a complex one, which we haven't tested and which can change fast with the wavelength. The mean index doesn't rise from 656 nm to 486, where it is 3.59 and 3.29, so it has no Abbe number.", "Sunlight (AM1.5G) offers 61.3 mA/cm² above the band gap of 0.63 eV, of which a film 500 nm thick on a mirror, with no reflection at its front, absorbs 46.7 by direct transitions. With only the radiative loss of a perfect absorber with that gap, a film's efficiency would be 15.2%.", "Spin–orbit coupling, which is left out, narrows the least direct gap by 0.06 eV, and may move the onsets by as much.", "The onsets share the error of HSE06's gap. In our tests on 27 semiconductors to which it gave under 1 eV, HSE06 missed the measured gap by 0.2 eV on average.", "The remaining notes are on the crystal's structure and ground state.", "At its size, the gap in r²SCAN is typically 20 to 40% too narrow, by our tests, and can be under half the real one."]}, "run_times": {"this_property": ["HSE06 single point with band energies (7 atoms, 64 k-points, bands at 2 k-points): 27 s on 16 vCPUs (Intel Xeon).", "r²SCAN single point with independent-particle optics (7 atoms, 196 k-points, 97 bands, k·p interpolation between the k-points): 74 s on 4 vCPUs (Intel Xeon).", "r²SCAN single point with independent-particle optics (7 atoms, 196 k-points, 1 k-point for the optics, 28 empty bands): 25 s on 4 vCPUs (Intel Xeon).", "Together these used 14 vCPU-minutes."]}}